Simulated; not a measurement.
{"formula": "Co2NiAl4", "space_group": "R-3m", "property": "electric field gradients and quadrupole couplings", "method": {"name": "r²SCAN", "program": "our DFT code", "known_error": "In our tests on 74 crystals, 83 quadrupole couplings of various elements lay typically 10% from the measured ones, and within 25% four times in five, though small ones can be far off."}, "notes": ["The gradients are for atoms at rest. Vzz is the tensor's principal value of largest size. A coupling is the size of eQVzz/h, for the isotope's tabulated quadrupole moment Q (Stone, IAEA, INDC(NDS)-0833, 2021). A site's number counts its element's sites in the structure's order.", "The gradient at Ni is less sure than the known error says. In our repeats of gradients over 0.3 × 10²¹ V/m² that passed our other checks, our DFT code's and VASP's sizes differed by over a quarter at 17 of 48 sites of Ni and 12 of 44 of Ir, against 4% of all others.", "The remaining notes are on the crystal's structure and ground state.", "r²SCAN puts the magnetic metals Cr, Fe and Co too low in energy beside many of their compounds, so one that has been made can seem unstable, most of all where that element is among its competing phases."], "caution": "Some of these results are doubtful; see the notes after them.", "values": {"sites": {"Co": {"Vzz_1e21_V_per_m2": -0.27, "asymmetry": 0.0, "isotope": "59Co", "quadrupole_coupling_size_MHz": 2.77, "highest_NQR_line_MHz": 0.594}, "Ni": {"Vzz_1e21_V_per_m2": 0.48, "asymmetry": 0.0, "isotope": "61Ni", "quadrupole_coupling_size_MHz": 1.9, "highest_NQR_line_MHz": 0.949}, "Al1": {"Vzz_1e21_V_per_m2": -1.97, "asymmetry": 0.0, "Vzz_axis": "along c (along its bonds to Co and Ni)", "isotope": "27Al", "quadrupole_coupling_size_MHz": 7.0, "highest_NQR_line_MHz": 2.1}, "Al2": {"Vzz_1e21_V_per_m2": 2.05, "asymmetry": 0.0, "Vzz_axis": "along c (towards a neighbouring Co)", "isotope": "27Al", "quadrupole_coupling_size_MHz": 7.27, "highest_NQR_line_MHz": 2.18}}}, "structure": {"cell": {"a": 4.004, "c": 19.221}, "sites": [["Co", "6c", 0, 0, 0.2567], ["Ni", "3a", 0, 0, 0], ["Al", "6c", 0, 0, 0.1302], ["Al", "6c", 0, 0, 0.3837]], "relaxed_in": "r²SCAN", "starting_structure": "a calculated one from the Alexandria database"}, "ground_state": {"method": "r²SCAN", "program": "our DFT code", "energy_above_hull_meV_per_atom": 78, "magnetic_order": "none"}, "notes_on_the_results": {"notes": ["By Löwdin's projections, Al1's p orbital along the axis of Vzz holds 0.83 electrons, and the two across it 0.71 each on average; Al2's p orbital along the axis of Vzz holds 0.70 electrons, and the two across it 0.82 each on average. These counts move charge from anions to cations, so they compare only between sites with like neighbours, and to about 0.03 electron. In our tests an imbalance of under 0.2 electron followed the gradient poorly.", "At Co and Ni, a coarser mesh of k-points may change the gradient by up to a quarter, or by 0.04 × 10²¹ V/m² where it is small."]}, "run_times": {"this_property": ["Our DFT code, r²SCAN single point with electric field gradients (7 atoms, 5,324 k-points): 12 s on 16 vCPUs (AMD EPYC).", "Our DFT code, r²SCAN single point with electric field gradients (7 atoms, 2,048 k-points): 15 s on 4 vCPUs (AMD EPYC).", "Our DFT code, r²SCAN single point (7 atoms, 1,323 k-points): 17 s on 4 vCPUs (AMD EPYC).", "Together these used 5.3 vCPU-minutes."]}}